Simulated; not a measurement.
{"formula": "SrLa2Al2O7", "space_group": "I4/mmm", "property": "doping limits", "method": {"name": "r²SCAN supercells of the charged native defects, at one k-point, corrected for their size, and set against HSE06's band edges", "program": "VASP 6.6.1, with our DFT code for the band edges and the permittivity, and pydefect 0.10.1 for the correction", "known_error": "Where two crystals' limits differed by 0.75 eV or more, the one with the lower value had reached the higher measured carrier density in 26 of 26 p-type pairs, mostly against three oxides, and 36 of 47 n-type ones, and in wide gaps the limits can be too hopeful by 0.7 eV or more."}, "notes": ["The limits are from vacancies of Sr, La, Al and O; interstitial Sr, La, Al and O; the antisites O on Sr, O on La, O on Al, Sr on O, La on O, La on Sr, Al on O, Al on Sr and Sr on La. Net charges are in brackets, with any spin. With its electrons paired, each is taken at its usual charges, or, if it has none, at growing charges of both signs, up to one that is too great for it, and beyond 4 only as far as its ions' full charges lead. Unpaired electrons are tried where one of those states has a level for them. A listed state needn't be the defect's stable one anywhere in the gap, and at a high charge may include carriers that the host traps beside it. The supercell has 108 atoms, and its images lie 11.3 Å apart. There, at one mean-value k-point, away from Γ, VASP relaxed 129 defect structures with PBEsol, and then, with r²SCAN, each defect's best at each charge that it held. A relaxation stops, often at its first step in the second functional, once it is predicted to gain under 4 meV more in the first or 8 meV in the second, and that gain is counted. One that runs out of steps may have up to 50 meV left. The size correction (after Kumagai and Oba) uses a static permittivity of 20 to 26 by axis.", "A limit is the Fermi level at which the first of these native defects costs nothing, and says nothing of whether a dopant dissolves or is shallow.", "The remaining notes are on the crystal's structure and ground state.", "The gap in r²SCAN is typically 20 to 30% too narrow, by our tests."], "caution": "Some of these results are doubtful; see the notes after them.", "structure": {"cell": {"a": 3.751, "c": 20.582}, "sites": [["Sr", "2a", 0, 0, 0], ["La", "4e", 0, 0, 0.1801], ["Al", "4e", 0, 0, 0.4107], ["O", "2b", 0, 0, 0.5], ["O", "4e", 0, 0, 0.2992], ["O", "8g", 0, 0.5, 0.099]], "relaxed_in": "r²SCAN", "starting_structure": "a calculated one from the Materials Project"}, "values": {"host_band_gap_eV": 4.38, "p_type_limit_above_valence_band_eV": 1.49, "n_type_limit_below_conduction_band_eV": 0.13, "growth_for_these_limits": "the best for each doping"}, "ground_state": {"method": "r²SCAN", "program": "our DFT code", "energy_above_hull_meV_per_atom": 8, "magnetic_order": "none"}, "notes_on_the_results": {"notes": ["Aligned by the mean electrostatic potential, HSE06's valence-band top lies 0.78 eV below r²SCAN's, and its conduction-band bottom 0.28 eV above r²SCAN's, whose gap is 3.31 eV with the supercell's settings. The chemical potentials are bounded by the crystal's competing phases, calculated in our DFT code with r²SCAN at 0 K, and by O₂ at 1000 K and 1 bar, with free energies from CODATA and the NIST-JANAF tables. Any lower form of its own formula is ignored. These energies put the crystal 8 meV per atom above its competing phases of other formulas, which is within the functional's error, so it is taken as level with them, which narrows the chemical potentials' range or fixes them.", "p-type limit: 1.49 eV, counted from the valence-band top into the gap. With the Fermi level there, La on Sr (+) costs nothing. This is with chemical potentials, counted from the elements at 0 K, of −4.96 eV for Sr, −7.79 eV for La, −6.99 eV for Al and −1.10 eV for O, in equilibrium with O₂ gas at 1000 K and 1 bar, solid LaAlO₃ from the Materials Project, solid SrLaAlO₄ from our own calculations and solid Sr₃Al₄O₉ (structure by analogy). The limit depends on how stable solid SrLaAlO₄ and solid Sr₃Al₄O₉ really are, for which only a predicted structure was used.", "In that growth, with the Fermi level at the valence-band top, the formation energies, in the order in which the donors would pin it, are −1.49 eV for La on Sr (+), −1.73 eV for the O vacancy (2+), 2.50 eV for Al on O (5+), 1.59 eV for interstitial Al (3+), 2.43 eV for Sr on O (4+), 3.61 eV for La on O (5+), 5.74 eV for Al on O (4+, spin 1/2), 5.07 eV for interstitial La (3+), 6.82 eV for La on O (4+, spin 1/2), 4.68 eV for interstitial Sr (2+), 7.36 eV for Al on O (3+), 7.61 eV for Sr on O (3+, spin 1/2), 10.57 eV for La on O (3+), 3.60 eV for Al on Sr (+), 10.97 eV for Al on O (2+, spin 1/2), 11.15 eV for Sr on O (2+), 12.93 eV for La on O (2+, spin 1/2), 6.55 eV for O on Al (+), 7.09 eV for O on La (+, spin 1), 14.35 eV for Al on O (+, spin 1) and 17.73 eV for La on O (+, spin 1). La on Sr (+) has 12 O at 2.60 to 2.74 Å and 8 Al at 3.25 Å, where Sr had 12 O at 2.65 to 2.77 Å and 8 Al at 3.23 Å.", "n-type limit: 0.13 eV, counted from the conduction-band bottom into the gap. With the Fermi level there, Sr on La (−) costs nothing. This is with chemical potentials, counted from the elements at 0 K, of −0.43 eV for Sr, −0.76 eV for La, −0.43 eV for Al and −5.63 eV for O, in equilibrium with solid LaAlO₃ from the Materials Project, solid SrLaAlO₄ from our own calculations, solid LaAl₂ from the Materials Project and solid La₂O₃ from the Materials Project. The limit depends on how stable solid SrLaAlO₄ really is, for which only a predicted structure was used.", "In that growth, with the Fermi level at the conduction-band bottom, the formation energies, in the order in which the acceptors would pin it, are −0.13 eV for Sr on La (−), 2.24 eV for the La vacancy (3−), 2.36 eV for the Al vacancy (3−), 1.64 eV for interstitial O (2−), 4.63 eV for O on Al (5−), 2.04 eV for the Sr vacancy (2−), 5.38 eV for O on La (5−), 7.12 eV for O on Al (4−, spin 1/2), 7.35 eV for O on La (4−, spin 1/2), 7.49 eV for O on Sr (4−), 5.40 eV for the Al vacancy (2−, spin 1/2), 8.28 eV for O on Sr (3−, spin 1/2), 8.52 eV for O on La (3−), 6.04 eV for the La vacancy (2−, spin 1/2), 9.14 eV for O on Al (3−), 4.46 eV for interstitial O (−, spin 1/2), 11.06 eV for O on Sr (2−), 11.36 eV for O on La (2−, spin 1/2), 12.20 eV for O on Al (2−, spin 1/2), 6.27 eV for Al on O (−), 9.77 eV for La on O (−), 13.11 eV for O on Sr (−, spin 1/2), 15.27 eV for O on La (−, spin 1) and 15.43 eV for O on Al (−). For Al on O (3−) there is only a rough estimate from PBEsol, by which it would pin the Fermi level later. Sr on La (−) has 9 O at 2.55 to 2.76 Å, where La had 9 O at 2.45 to 2.69 Å.", "HSE06 often falls short in a gap this wide. DD-RSH-CAM, a hybrid whose exact exchange follows the crystal's screening in r²SCAN, puts the band edges 5.6 eV apart, by our DFT code and without spin–orbit coupling. In oxides that is often 0.5 eV or more too wide. With its edges in place of HSE06's, the same defects would give a p-type limit of 2.33 eV and an n-type limit of 0.55 eV. In our tests on four oxides and nitrides, published n-type limits lay within about 0.2 eV of DD-RSH-CAM's, and three p-type ones between the two hybrids'.", "O on Sr (2+), O on Sr (+), O on La (3+), O on La (2+), O on Al (3+) and O on Al (2+) are left out, since each doesn't hold that charge here, and takes electrons from the valence band or from distant atoms. Sr on O (2−), Sr on O (−), La on O (3−) and La on O (2−) are left out, since each doesn't hold that charge here, and gives electrons to the conduction band or to distant atoms. Whether a defect holds a charge was tested only in PBEsol or r²SCAN, so a state that is left out might be held with the Fermi level between r²SCAN's band edge and HSE06's. The n-type limit lies beyond r²SCAN's own band edge, so such a state could pin the Fermi level sooner. One of the runs for each of La on O (3+) and O on Sr (4−) gave no usable energy, so a cheaper form may have been missed. A hole or an electron in a wide orbital that is made of a band's own states is taken to move with that band's edge from r²SCAN to HSE06. The formation energies above include that change, which is 1.57 eV for O on La (+, spin 1), 0.78 eV for the La vacancy (2−, spin 1/2) and 0.78 eV for O on La (−, spin 1)."]}, "run_times": {"this_property": ["Our DFT code, r²SCAN single point (12 atoms, 72 k-points): 7 s on 4 vCPUs (Intel Xeon Platinum 8488C).", "Our DFT code, HSE06 single point with band energies (12 atoms, 49 k-points, bands at 4 k-points): 49 s on 16 vCPUs (AMD EPYC).", "Our DFT code, r²SCAN single point with band energies (12 atoms, 144 k-points, bands at 4 k-points): 8 s on 4 vCPUs (Intel Xeon).", "Our DFT code, r²SCAN DFPT Γ-point phonons, permittivity and Born charges with their ground state (12 atoms, 72 k-points, further k-points of its own for the field's response): 82 s on 4 vCPUs (Intel Xeon Platinum 8124M).", "pydefect, finite-size charge corrections, 177 runs: 2 to 6 s each on 4 vCPUs, summing to 9.9 min.", "Our DFT code, r²SCAN DFPT permittivity and Born charges with their ground state (12 atoms, 72 k-points, further k-points of its own for the field's response): 25 s on 4 vCPUs (Intel Xeon Platinum 8259CL).", "Our DFT code, RPA@r²SCAN dielectric matrix at one q-point with its ground state (12 atoms, 9 k-points, 1,300 empty bands, 150 eV screening cutoff): 18 s on 16 vCPUs (AMD EPYC).", "Our DFT code, DD-RSH-CAM single point (12 atoms, 49 k-points): 14 s on 16 vCPUs (AMD EPYC).", "Our DFT code, DD-RSH-CAM's screened stand-in single point with band energies (12 atoms, 49 k-points, bands at 4 k-points): 26 s on 16 vCPUs (AMD EPYC).", "Its runs, timed or not, include those on the perfect crystal, and any on an element, but not those behind its hull of competing phases."]}}